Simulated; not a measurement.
{"formula": "C26H24N2O4", "space_group": "P-1", "property": "spin–orbit splittings at the band edges", "method": {"name": "r²SCAN with spin–orbit coupling", "program": "dft", "known_error": "In our tests on 11 semiconductors with no atom heavier than tellurium, r²SCAN's split-off energies were typically 5% under the measured ones (in Carrier and Wei, arXiv:cond-mat/0403409), while its gaps are usually too narrow, and its spin splittings have had only one test against measurement (Sakano et al., arXiv:1205.3005)."}, "notes": ["The bands, and so the gap, were made self-consistent with spin–orbit coupling, with no atom moved.", "The crystal has an inversion, which with time reversal keeps every level twofold, so no band's spins are split.", "Coordinates of k are in the reciprocal axes of the conventional cell.", "The remaining notes are on the crystal's structure and ground state.", "In a crystal of molecules, the gap in r²SCAN+rVV10 was typically 35 to 45% narrower than by G₀W₀ in our tests."], "structure": {"cell": {"a": 6.322, "b": 6.774, "c": 12.26, "alpha": 77.47, "beta": 81.33, "gamma": 80.06}, "sites": [["C", "2i", 0.0335, 0.0805, 0.3364], ["C", "2i", 0.0385, 0.2373, 0.3919], ["C", "2i", 0.1517, 0.6713, 0.5545], ["C", "2i", 0.1634, 0.9837, 0.667], ["C", "2i", 0.1708, 0.146, 0.7304], ["C", "2i", 0.1952, 0.5742, 0.8802], ["C", "2i", 0.1963, 0.7315, 0.9354], ["C", "2i", 0.347, 0.7375, 0.556], ["C", "2i", 0.3529, 0.8926, 0.6126], ["C", "2i", 0.3897, 0.972, 0.998], ["C", "2i", 0.3907, 0.8013, 0.9377], ["C", "2i", 0.4234, 0.2945, 0.117], ["C", "2i", 0.4373, 0.4532, 0.1693], ["H", "2i", 0.0482, 0.5153, 0.8758], ["H", "2i", 0.0477, 0.7999, 0.9777], ["H", "2i", 0.1476, 0.5496, 0.5106], ["H", "2i", 0.1804, 0.0055, 0.2958], ["H", "2i", 0.1911, 0.288, 0.3942], ["H", "2i", 0.2671, 0.2482, 0.119], ["H", "2i", 0.2868, 0.106, 0.9563], ["H", "2i", 0.2939, 0.534, 0.2099], ["H", "2i", 0.3069, 0.9294, 0.0832], ["H", "2i", 0.3606, 0.3192, 0.7651], ["H", "2i", 0.4939, 0.6703, 0.5116], ["H", "2i", 0.5037, 0.9455, 0.615], ["O", "2i", 0.013, 0.2157, 0.7894], ["O", "2i", 0.3624, 0.2044, 0.7183], ["N", "2i", 0.3754, 0.4823, 0.8291]], "relaxed_in": "r²SCAN+rVV10", "starting_structure": "a measured one from the Crystallography Open Database"}, "values": {"r²SCAN_gap_without_the_coupling_eV": 3.85, "r²SCAN_gap_with_the_coupling_eV": 3.85, "valence_top_at": "zone-boundary point k = (0.5, 0, 0.5)", "conduction_bottom_at": "Γ", "valence_spin_splitting_meV": 0, "valence_spin_splitting_coefficient_α_eV_Å": 0, "conduction_spin_splitting_meV": 0, "conduction_spin_splitting_coefficient_α_eV_Å": 0}, "ground_state": {"method": "r²SCAN+rVV10", "program": "dft", "energy_above_hull_meV_per_atom": 166, "magnetic_order": "none"}, "notes_on_the_results": {"notes": ["Without the coupling, neither edge is a threefold level that lies clear of the other bands, so no split-off energy is given.", "The remaining notes are on the crystal's structure and ground state.", "Its volume ends 5% smaller than in the measured structure from which it began. The calculation leaves out thermal and zero-point expansion."]}, "run_times": {"this_property": ["r²SCAN single point, 2 runs (56 atoms): 4 s (24 k-points) and 29 s (96 k-points) on 16 vCPUs.", "r²SCAN single point with band energies, 2 runs (56 atoms, 24 k-points): 8 s (bands at 37 k-points) and 13 s (bands at 110 k-points) on 16 vCPUs (AMD EPYC).", "r²SCAN+SOC single point with band energies (56 atoms, 24 k-points, with a search for the band edges over many further k-points): 13 s on 16 vCPUs (AMD EPYC).", "Together these used 18 vCPU-minutes."]}}